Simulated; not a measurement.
{"formula": "ZrFe6Ge6", "space_group": "P6/mmm", "property": "optical response and colour of a metal", "method": {"name": "r²SCAN", "program": "dft", "known_error": "In our tests on 21 metals, its reflectance near 633 nm missed the measured one by 4 percentage points in the median, but by 19 to 28 in copper, TiN and AuAl₂, and in an earlier test by 38 in VN."}, "notes": ["The spectrum is that of independent particles, without local fields or spin–orbit coupling. The free electrons' damping isn't calculated, but taken as 0.1 eV. The transitions between bands are smeared by 0.1 eV, and their lifetimes, which would smooth peaks and dips, are left out.", "A reflectance is a flat surface's at normal incidence, and the colour is that of its mirror reflection in daylight. They and ε are means over polarisations. The film is free-standing and has that mean ε, and the sunlight is AM1.5G. The sphere is far smaller than the wavelength, and a value for a range is a mean over photon energy. The dip is the lowest clear local minimum from 390 to 750 nm, and its place is only rough.", "These are the figures of the magnetic order that is given, and can change much with that order. The plasma energy and colour can be far off if the moments are false.", "The remaining notes are on the crystal's structure and ground state.", "r²SCAN can give a metal moments that are too large, or that the real one lacks, and can choose the wrong order."], "caution": "Some of these results are doubtful; see the notes after them.", "structure": {"cell": {"a": 5.071, "c": 8.114}, "sites": [["Zr", "1a", 0, 0, 0], ["Fe", "6i", 0.5, 0, 0.2504], ["Ge", "2c", "1/3", "2/3", 0], ["Ge", "2d", "1/3", "2/3", 0.5], ["Ge", "2e", 0, 0, 0.339]], "relaxed_in": "r²SCAN", "starting_structure": "a calculated one from the Materials Project"}, "values": {"unscreened_plasma_energy_of_free_electrons_eV": null, "polarisation_of_plasmon_and_onset": "none, as they are those of the mean ε", "lowest_plasmon_eV": null, "interband_onset_eV": null, "reflectance_percent": {"450 nm": 47, "550 nm": 51, "633 nm": 53, "650 nm": 52}, "permittivity_at_633_nm": {"ε1": 8.3, "ε2": 25}, "dip_in_reflectance": {"wavelength_nm": 460, "reflectance_percent": 47}, "interband_ε2": {"0.5 eV": 67, "0.75 eV": 51, "1 eV": 45, "1.25 eV": 31, "1.5 eV": 25, "2 eV": 25, "3 eV": 17, "5 eV": 13}, "colour_CIELAB": {"L*": 77, "a*": 0, "b*": 4, "C*": 4}, "sunlight_absorbed_by_an_opaque_piece_percent": 45, "daylight_through_a_10_nm_film_percent": 20, "width_of_hyperbolic_range_eV": 0.0, "absorption_of_a_small_sphere_in_water_um2_per_um3": {"400 to 700 nm": 11, "700 to 1350 nm": 4.4}, "mean_interband_ε2_from_800_to_2500_nm": 43}, "ground_state": {"method": "r²SCAN", "program": "dft", "energy_above_hull_meV_per_atom": 0, "magnetic_order": "antiferromagnetic"}, "notes_on_the_results": {"notes": ["In this method it is a semimetal, whose few free carriers depend on how the Fermi level is smeared. Their plasma energy comes out about 1.3 eV (1.1 across c and 1.6 along c), which is too rough to count as a value, and the plasmon gets none either.", "Up to 8 eV, the mean ε₂ of the transitions between bands has a local peak of 68 at 0.5 eV. It is already over 1 at 0.3 eV, the lowest energy that is looked at, so no onset is given.", "At 633 nm, depending on the polarisation, it reflects 50% across c and 58% along c, a contrast of 8 points.", "The absorption of a small sphere of it in water has no strong, clear peak between 0.5 and 5 eV, but rises to 41 μm² per μm³ by 5 eV. The sphere's plasmon needs ε₁ near −3.5 and a small ε₂.", "From 2.16 eV to 2.63 eV, ε₁ is negative for one polarisation and positive for another, and that is the widest of several such stretches. But to count as hyperbolic it has to be larger in size than ε₂ in both, and no such range is 0.05 eV wide. Within that stretch it comes nearest at 2.44 eV, where ε is 8.5 + 19i across c and −2.9 + 21i along c."]}, "run_times": {"this_property": ["r²SCAN single point with independent-particle optics (13 atoms, 600 k-points, 92 empty bands, spin-polarised): 2.0 h on 16 vCPUs (AMD EPYC)."]}}